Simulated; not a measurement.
{"formula": "MgTe", "space_group": "P6_3mc", "property": "piezoelectric response", "method": {"name": "r²SCAN+rVV10, from the Berry phases and stresses of strained cells, the Born charges and the vibrations at Γ, at 0 K, with the response to a field in r²SCAN", "program": "dft", "known_error": "In our tests of r²SCAN on three crystals like wurtzite, d₃₃ was 2 to 20% from the measured one, and a soft crystal's coefficients, or those whose electrons' and atoms' parts largely cancel, can be much further off."}, "notes": ["The coefficients are the independent ones of one domain, in Voigt's notation, with x along a and y in the plane of a and b. e is for a held strain, and d for a free crystal.", "The values leave out spin–orbit coupling.", "The remaining notes are on the crystal's structure and ground state.", "The gap in r²SCAN+rVV10 is typically 20 to 30% too narrow, by our tests.", "With spin–orbit coupling a gap in r²SCAN+rVV10 is usually too narrow, so it needn't be nearer the real one than the gap without."], "structure": {"cell": {"a": 4.559, "c": 7.426}, "sites": [["Mg", "2b", "1/3", "2/3", 0], ["Te", "2b", "1/3", "2/3", 0.3762]], "relaxed_in": "r²SCAN+rVV10", "starting_structure": "a measured one from the Crystallography Open Database"}, "values": {"largest_longitudinal_e_C_per_m2": 0.26, "largest_longitudinal_d_pC_per_N": 7.3, "largest_shear_d_pC_per_N": 10.6, "size_of_hydrostatic_d_pC_per_N": 0.0, "largest_longitudinal_g_mV_m_per_N": 105, "largest_thickness_coupling_k2_percent": 1.6, "largest_shear_thickness_coupling_k2_percent": 2.7, "largest_clamped_film_e31f_C_per_m2": 0.24, "largest_harvesting_figure_GPa": 0.9, "e_C_per_m2": {"e15": -0.11, "e31": -0.13, "e33": 0.26}, "d_pC_per_N": {"d15": -9.8, "d31": -3.6, "d33": 7.3}, "elastic_constants_GPa": {"C11": 56.8, "C12": 32.1, "C13": 26.7, "C33": 62.6, "C44": 11.0}}, "ground_state": {"method": "r²SCAN+rVV10", "program": "dft", "energy_above_hull_meV_per_atom": 0, "magnetic_order": "none"}, "notes_on_the_results": {"notes": ["The longitudinal e is largest in size along c, at +0.26 C/m². Of that, −0.45 comes from the electrons with the atoms held, and +0.71 from the atoms' shifts, which follow the vibration at 238 cm⁻¹ (84% Mg and 16% Te, by kinetic energy).", "A plate's most nearly longitudinal thickness vibration has a coupling k² of up to 1.6%, with the plate's normal along c. Along it, the static permittivity with the cell held is 7.5, and the stiffness against stretching is 63 GPa. A shear thickness vibration's k² is up to 2.7%, with the normal along any direction 32° from c.", "In a film that its substrate holds in the plane, the transverse coefficient e₃₁,f, which is the charge on its faces for a stretch in the plane, is up to 0.24 C/m² in size, with the film's normal along c. The harvesting figure e₃₁,f²/ε is up to 0.9 GPa, with the normal along c, where the film's relative permittivity is 7.6.", "In size, the largest longitudinal d is 7.3 pC/N, along c. The largest voltage coefficient g of a plate with electrodes on its faces, which is d over the free crystal's permittivity, both along its normal, is 105 mV m/N, along c. The largest shear coefficient of any cut is 10.6 pC/N in size, with the field along any direction 30° from c, and the shear in a plane that contains the field. The hydrostatic coefficient, which is the polarisation that an equal pressure on all sides gives, is 0.0 pC/N in size. For a field along the polar axis, in whichever sense gives the larger result, the least of the three principal strain coefficients is −3.6 pC/N."]}, "run_times": {"this_property": ["r²SCAN+rVV10 finite-difference Γ-point phonons with their ground state (4 atoms, 75 k-points): 57 s on 4 vCPUs (AMD EPYC).", "r²SCAN DFPT permittivity and Born charges with their ground state (4 atoms, 75 k-points, 600-point k-mesh for the field's response in a reduced basis): 2.5 min on 4 vCPUs (Intel Xeon).", "r²SCAN+rVV10 single point with Berry-phase polarisation, 5 runs (4 atoms, 144 k-points): 8 to 18 s each on 4 vCPUs (AMD EPYC), summing to 61 s.", "Together these used 18 vCPU-minutes."]}}